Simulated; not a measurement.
{"formula": "Pb4TiO6", "space_group": "Cc", "property": "electronic permittivity and Born charges", "method": {"name": "HSE06 perturbation theory, with the ions held, on the structure from r²SCAN", "program": "dft", "known_error": "In our tests of HSE06 on 19 crystals without moments, the electronic permittivity was typically 2% from the measured one, and at worst 35% too low."}, "notes": ["The indices and the reflectance, at normal incidence, hold well below the gap and above the vibrations, and the polarisability is by Clausius and Mossotti's relation. A single permittivity is a mean over directions, and the single index and the reflectance follow from the mean electronic permittivity. The principal indices are listed lowest first, and the birefringence is their spread.", "Tensors have x along a and y in the plane of a and b, and a Born tensor is that of the atom at its site's listed position, with a row for each direction of the field. An element's sites are numbered in the structure's order.", "The structure's stability wasn't tested in HSE06.", "The values leave out spin–orbit coupling.", "The remaining notes are on the crystal's structure and ground state.", "The gap in r²SCAN is typically 20 to 30% too narrow, by our tests.", "With spin–orbit coupling a gap in r²SCAN is usually too narrow, so it needn't be nearer the real one than the gap without."], "values": {"electronic_permittivity": 4.82, "refractive_index": 2.2, "principal_refractive_indices": [2.134, 2.216, 2.236], "birefringence": 0.102, "reflectance_below_the_gap": 0.14, "electronic_polarisability_Å3_per_formula_unit": 28.0, "electronic_permittivity_tensor": [[4.95, 0, 0.05], [0, 4.55, 0], [0.05, 0, 4.96]], "born_charges_e": [{"site": "Pb1", "mean": 3.22, "tensor": [[2.85, -0.58, 0.31], [-0.44, 3.21, -0.3], [0.21, -0.14, 3.59]]}, {"site": "Pb2", "mean": 2.98, "tensor": [[3.4, -0.47, -0.66], [-0.5, 2.52, -0.11], [-0.61, -0.2, 3.02]]}, {"site": "Pb3", "mean": 2.83, "tensor": [[2.84, -0.28, 0.56], [-0.14, 3.08, -0.02], [0.09, -0.08, 2.58]]}, {"site": "Pb4", "mean": 2.7, "tensor": [[2.6, 0.23, -0.16], [0.3, 3.21, -0.15], [-0.1, -0.07, 2.3]]}, {"site": "Ti", "mean": 3.89, "tensor": [[3.68, -0.01, -0.37], [-0.12, 3.35, -0.32], [0.12, -0.19, 4.63]]}, {"site": "O1", "mean": -2.5, "tensor": [[-2.26, -1.51, -0.48], [-1.19, -2.92, -0.28], [-0.86, -0.72, -2.32]]}, {"site": "O2", "mean": -2.69, "tensor": [[-3.07, 0.18, -0.76], [0.3, -1.5, 0.67], [-0.08, 0.4, -3.49]]}, {"site": "O3", "mean": -2.55, "tensor": [[-2.59, -0.5, -0.83], [-0.38, -2.9, -0.63], [-0.83, -1.08, -2.16]]}, {"site": "O4", "mean": -2.66, "tensor": [[-3.17, 0.31, 0.15], [0.5, -2.0, -0.57], [0.15, -0.74, -2.82]]}, {"site": "O5", "mean": -2.66, "tensor": [[-1.8, -0.48, 1.35], [-0.55, -2.89, 0.34], [1.22, 0.48, -3.28]]}, {"site": "O6", "mean": -2.57, "tensor": [[-2.47, -0.25, 0.9], [-0.54, -3.17, -0.5], [0.68, -0.45, -2.05]]}]}, "structure": {"cell": {"a": 10.352, "b": 6.682, "c": 12.624, "beta": 106.59}, "sites": [["Pb", "4a", 0, 0.1479, 0], ["Pb", "4a", 0.0874, 0.3213, 0.3083], ["Pb", "4a", 0.2332, 0.2401, 0.6434], ["Pb", "4a", 0.3548, 0.1633, 0.9696], ["Ti", "4a", 0.3621, 0.2651, 0.2277], ["O", "4a", 0.0042, 0.3694, 0.8143], ["O", "4a", 0.073, 0.2791, 0.4838], ["O", "4a", 0.2187, 0.1066, 0.1679], ["O", "4a", 0.3084, 0.4192, 0.329], ["O", "4a", 0.3952, 0.4001, 0.1093], ["O", "4a", 0.3936, 0.1208, 0.5697]], "relaxed_in": "r²SCAN", "starting_structure": "a calculated one from the Alexandria database"}, "ground_state": {"method": "r²SCAN", "program": "dft", "energy_above_hull_meV_per_atom": 101, "magnetic_order": "none"}, "run_times": {"this_property": ["HSE06 single point (22 atoms, 15 k-points): 28 s on 16 vCPUs (AMD EPYC).", "HSE06 DFPT permittivity and Born charges with their ground state (22 atoms, 15 k-points, further k-points of its own for the field's response): 2.1 min on 32 vCPUs (Intel Xeon).", "Together these used 76 vCPU-minutes."]}}